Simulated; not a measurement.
{"formula": "BaCoOS", "space_group": "Cmcm", "property": "band gap", "method": {"name": "HSE06, without phonons or spin–orbit coupling", "program": "dft", "known_error": "In our tests on 44 magnetic insulators of 3d metals, HSE06 missed the measured gap, mostly an edge of absorption, by 0.7 eV on average, and was usually too wide."}, "notes": ["Whether the gap is direct is judged in the zone of the magnetic cell, which is twice as large as the crystal's primitive cell and folds its bands.", "Excitations within a partly filled d shell can absorb light far below this gap.", "The remaining notes are on the crystal's structure and ground state.", "r²SCAN can choose the wrong magnetic order, or give one to a crystal that really has none.", "r²SCAN puts the magnetic metals Cr, Fe and Co too low in energy beside many of their compounds, so this crystal's energy above the hull may be too high."], "structure": {"cell": {"a": 3.961, "b": 12.708, "c": 6.089}, "sites": [["Ba", "4c", 0, 0.386, 0.25], ["Co", "4c", 0, 0.0939, 0.25], ["O", "4a", 0, 0, 0], ["S", "4c", 0, 0.6874, 0.25]], "relaxed_in": "r²SCAN", "starting_structure": "a calculated one from the Materials Project"}, "values": {"band_gap_eV": 3.12, "gap_type": "indirect", "least_direct_gap_eV": 3.22}, "measured": ["Measured: band gap 1.3 eV (single crystal, 295 K, optical conductivity from reflectance)."], "ground_state": {"method": "r²SCAN", "program": "dft", "energy_above_hull_meV_per_atom": 15, "band_gap_eV": 1.3, "magnetic_order": "antiferromagnetic"}, "run_times": {"this_property": ["HSE06 single point with band energies (16 atoms, 24 k-points, bands at 7 k-points, spin-polarised): 33 s on 16 vCPUs (AMD EPYC)."]}}